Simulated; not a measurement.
{"formula": "TlCaBiO4", "space_group": "Imma", "property": "band gap", "method": {"name": "HSE06, without phonons or spin–orbit coupling, but for the values that name the coupling", "program": "dft", "known_error": "In our tests on 150 semiconductors to which it gave 1 to 4 eV, HSE06 missed the measured gap by 0.3 eV on average, and was up to about 1 eV too narrow in ionic ones."}, "notes": ["The change that spin–orbit coupling makes to the gap is from HSE06 made self-consistent with it.", "Coordinates of k are in the reciprocal axes of the conventional cell."], "structure": {"cell": {"a": 6.852, "b": 6.924, "c": 9.787}, "sites": [["Tl", "4c", 0.25, 0.25, 0.25], ["Ca", "4e", 0, 0.25, 0.6221], ["Bi", "4a", 0, 0, 0], ["O", "8h", 0, 0.0236, 0.2427], ["O", "8i", 0.2367, 0.25, 0.0155]], "relaxed_in": "r²SCAN", "starting_structure": "a calculated one from the Alexandria database"}, "values": {"band_gap_eV": 2.11, "gap_type": "indirect", "valence_top_at": "zone-boundary point k = (0, 0, 1)", "conduction_bottom_at": "Γ", "least_direct_gap_eV": 2.68, "least_direct_gap_at": "Γ", "band_gap_with_spin_orbit_eV": 2.1, "least_direct_gap_with_spin_orbit_eV": 2.66}, "ground_state": {"method": "r²SCAN", "program": "dft", "energy_above_hull_meV_per_atom": 103, "band_gap_eV": 1.4, "band_gap_with_spin_orbit_eV": 1.39, "magnetic_order": "none"}, "run_times": {"this_property": ["HSE06 single point, 2 runs (14 atoms): 12 s (16 k-points) and 21 s (4×4×4 k-mesh) on 16 vCPUs (Intel Xeon).", "HSE06+SOC single point (14 atoms, 16 k-points): 68 s on 16 vCPUs (Intel Xeon).", "Together these used 27 vCPU-minutes."]}}